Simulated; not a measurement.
{"formula": "Rb3AlAs2", "space_group": "Ibam", "property": "spin–orbit splittings at the band edges", "method": {"name": "r²SCAN with spin–orbit coupling", "program": "dft", "known_error": "In our tests on 11 semiconductors with no atom heavier than tellurium, r²SCAN's split-off energies were typically 5% under the measured ones (in Carrier and Wei, arXiv:cond-mat/0403409), while its gaps are usually too narrow, and its spin splittings have had only one test against measurement (Sakano et al., arXiv:1205.3005)."}, "notes": ["The bands, and so the gap, were made self-consistent with spin–orbit coupling, with no atom moved.", "The crystal has an inversion, which with time reversal keeps every level twofold, so no band's spins are split."], "caution": "The crystal's structure or ground state is in some doubt; see the notes after the results.", "structure": {"cell": {"a": 8.088, "b": 14.829, "c": 6.715}, "sites": [["Rb", "4a", 0, 0, 0.25], ["Rb", "8j", 0.2128, 0.3211, 0], ["Al", "4b", 0.5, 0, 0.25], ["As", "8j", 0.1712, 0.5887, 0]], "relaxed_in": "r²SCAN+rVV10", "starting_structure": "a calculated one, made by putting other elements into a structure from the Materials Project or the Crystallography Open Database and relaxing it with the learned potential PET-OMat"}, "values": {"r²SCAN_gap_without_the_coupling_eV": 0.75, "r²SCAN_gap_with_the_coupling_eV": 0.75, "valence_top_at": "Γ", "conduction_bottom_at": "Γ", "valence_spin_splitting_meV": 0, "valence_spin_splitting_coefficient_α_eV_Å": 0, "conduction_spin_splitting_meV": 0, "conduction_spin_splitting_coefficient_α_eV_Å": 0}, "ground_state": {"method": "r²SCAN+rVV10", "program": "dft", "energy_above_hull_meV_per_atom": 10, "magnetic_order": "none"}, "notes_on_the_results": {"notes": ["Without the coupling, neither edge is a threefold level that lies clear of the other bands, so no split-off energy is given.", "The remaining notes are on the crystal's structure and ground state.", "At its size, the gap in r²SCAN+rVV10 is typically 20 to 40% too narrow, by our tests, and can be under half the real one."]}, "run_times": {"this_property": ["r²SCAN single point, 2 runs (12 atoms): 11 s (32 k-points) and 16 s (120 k-points) on 4 vCPUs (Intel Xeon).", "r²SCAN single point with band energies (12 atoms, 72 k-points, bands at 76 k-points): 13 s on 16 vCPUs (Intel Xeon).", "r²SCAN single point with band energies (12 atoms, 72 k-points, bands at 4 k-points): 15 s on 4 vCPUs (Intel Xeon).", "r²SCAN+SOC single point with band energies (12 atoms, 48 k-points, with a search for the band edges over many further k-points): 21 s on 16 vCPUs (Intel Xeon).", "Together these used 12 vCPU-minutes."]}}